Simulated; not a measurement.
{"formula": "BaMg2(BO3)2", "space_group": "P-1", "property": "spin–orbit splittings at the band edges", "method": {"name": "r²SCAN with spin–orbit coupling", "program": "dft", "known_error": "In our tests on 11 semiconductors with no atom heavier than tellurium, r²SCAN's split-off energies were typically 5% under the measured ones (in Carrier and Wei, arXiv:cond-mat/0403409), while its gaps are usually too narrow, and its spin splittings have had only one test against measurement (Sakano et al., arXiv:1205.3005)."}, "notes": ["The bands, and so the gap, were made self-consistent with spin–orbit coupling, with no atom moved.", "The crystal has an inversion, which with time reversal keeps every level twofold, so no band's spins are split.", "Coordinates of k are in the reciprocal axes of the conventional cell.", "The remaining notes are on the crystal's structure and ground state.", "The gap in r²SCAN is typically 20 to 30% too narrow, by our tests."], "structure": {"cell": {"a": 4.975, "b": 5.183, "c": 6.91, "alpha": 86.47, "beta": 73.28, "gamma": 62.34}, "sites": [["Ba", "1a", 0, 0, 0], ["Mg", "2i", 0.4243, 0.3219, 0.6433], ["B", "2i", 0.2685, 0.3068, 0.2723], ["O", "2i", 0.0225, 0.535, 0.2233], ["O", "2i", 0.3368, 0.022, 0.2404], ["O", "2i", 0.478, 0.3542, 0.3465]], "relaxed_in": "r²SCAN", "starting_structure": "a calculated one from the Alexandria database"}, "values": {"r²SCAN_gap_without_the_coupling_eV": 4.47, "r²SCAN_gap_with_the_coupling_eV": 4.47, "valence_top_at": "zone-boundary point k = (0, 0, 0.5)", "conduction_bottom_at": "Γ", "valence_spin_splitting_meV": 0, "valence_spin_splitting_coefficient_α_eV_Å": 0, "conduction_spin_splitting_meV": 0, "conduction_spin_splitting_coefficient_α_eV_Å": 0}, "ground_state": {"method": "r²SCAN", "program": "dft", "energy_above_hull_meV_per_atom": 71, "magnetic_order": "none"}, "notes_on_the_results": {"notes": ["Without the coupling, neither edge is a threefold level that lies clear of the other bands, so no split-off energy is given."]}, "run_times": {"this_property": ["r²SCAN+SOC single point with band energies (11 atoms, 75 k-points, with a search for the band edges over many further k-points): 11 s on 16 vCPUs (AMD EPYC)."]}}